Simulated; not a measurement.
{"formula": "Ni2CuZn", "space_group": "P4/mmm", "property": "plasma frequency and Fermi velocity", "method": {"name": "r²SCAN", "program": "The DFT code and BoltzTraP2 26.3.1", "known_error": "In our tests on 28 metals, its plasma frequencies missed the measured ones by 13% in the median and were mostly too high, most of all in the magnets Fe and FeSn, at 1.7 and 2.6 times the measured."}, "notes": ["BoltzTraP2 interpolated the bands from 415 irreducible k-points. The sums over the Fermi surface are at 300 K, without spin–orbit coupling. The plasma frequency is Drude's, unscreened. All electrons are taken to have one mean free path λ, which isn't calculated. Correlations that make electrons heavier are left out."], "caution": "The crystal's structure or ground state is in some doubt; see the notes after the results.", "values": {"plasma_frequency_eV": 4.68, "rms_fermi_velocity_1e5_m_per_s": 6.22, "resistivity_times_mean_free_path_1e-16_ohm_m2": 14.1, "lowest_plasma_frequency_eV": 4.64, "highest_plasma_frequency_eV": 4.75, "resistivity_times_mean_free_path_along_best_axis_1e-16_ohm_m2": 13.6, "resistivity_times_mean_free_path_along_worst_axis_1e-16_ohm_m2": 14.4}, "structure": {"cell": {"a": 3.978, "c": 2.829}, "sites": [["Ni", "2e", 0, 0.5, 0.5], ["Cu", "1a", 0, 0, 0], ["Zn", "1c", 0.5, 0.5, 0]], "relaxed_in": "r²SCAN", "starting_structure": "a calculated one from the Alexandria database"}, "ground_state": {"method": "r²SCAN", "program": "dft", "energy_above_hull_meV_per_atom": 28, "magnetic_order": "none"}, "notes_on_the_results": {"notes": ["The plasma frequency is 4.64 eV in the ab plane and 4.75 along c, with a root mean square of 4.68. On their own k-mesh, these sums have 0.24 states per eV and atom at the Fermi level.", "The resistivity times λ is 14.4 × 10⁻¹⁶ Ω m² in the ab plane and 13.6 along c, with a harmonic mean of 14.1.", "The remaining notes are on the crystal's structure and ground state.", "The crystal's relaxation began in space group Cmmm with 4 atoms in the primitive cell, and ended within 0.03 Å of the higher symmetry of space group P4/mmm.", "Another structure of this formula, one from the Materials Project in space group Fm-3m, lies 6 meV per atom below the crystal."]}, "run_times": {"this_property": ["r²SCAN single point with band energies, 3 runs (4 atoms, 980 k-points): from 10 s (bands at 164 k-points) to 16 s (bands at 320 k-points) on 4 vCPUs (Intel Xeon), summing to 37 s.", "BoltzTraP2, band interpolation and Boltzmann transport, 2 runs (4 atoms): 10 s (5 bands, 164 irreducible k-points) and 10 s (6 bands, 415 irreducible k-points) on 4 vCPUs (Intel Xeon).", "Together these used 3.8 vCPU-minutes."]}}